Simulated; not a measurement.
{"formula": "NH4NaSO4·2H2O", "space_group": "P2_12_12_1", "property": "electric field gradients and quadrupole couplings", "method": {"name": "r²SCAN+rVV10", "program": "dft", "known_error": "In our tests on 74 crystals, 83 quadrupole couplings of various elements lay typically 10% from the measured ones, and within 25% four times in five, though small ones can be far off."}, "notes": ["The gradients are for atoms at rest. Vzz is the tensor's principal value of largest size. A coupling is the size of eQVzz/h, for the isotope's tabulated quadrupole moment Q (Stone, IAEA, INDC(NDS)-0833, 2021). A site's number counts its element's sites in the structure's order.", "Our tests had no ²H, and no ¹⁴N in a molecule. Where water or a CH₃, NH₃ or NH₄ group turns, a measured coupling is an average, and can be far smaller.", "The remaining notes are on the crystal's structure and ground state.", "The gap in r²SCAN+rVV10 is typically 20 to 30% too narrow, by our tests."], "caution": "Some of these results are doubtful; see the notes after them.", "structure": {"cell": {"a": 6.193, "b": 8.011, "c": 12.637}, "sites": [["Na", "4a", 0.0813, 0.2315, 0.4873], ["N", "4a", 0.1362, 0.1451, 0.1568], ["H", "4a", -0.0011, 0.7203, 0.3418], ["H", "4a", 0.1267, 0.6001, 0.824], ["H", "4a", 0.1385, 0.077, 0.0876], ["H", "4a", 0.1407, 0.0665, 0.2215], ["H", "4a", 0.1601, 0.4724, 0.9133], ["H", "4a", 0.2066, 0.7675, 0.1981], ["H", "4a", 0.2324, 0.4066, 0.6527], ["H", "4a", 0.2339, 0.7746, 0.6578], ["S", "4a", 0.1235, 0.1071, 0.884], ["O", "4a", 0.0731, 0.5828, 0.6828], ["O", "4a", 0.1088, 0.2668, 0.9403], ["O", "4a", 0.1406, 0.9677, 0.9607], ["O", "4a", 0.1718, 0.592, 0.8977], ["O", "4a", 0.1833, 0.8939, 0.3133], ["O", "4a", 0.1955, 0.6985, 0.1347]], "relaxed_in": "r²SCAN+rVV10", "starting_structure": "a calculated one from the Materials Project"}, "values": {"sites": {"Na": {"Vzz_1e21_V_per_m2": 0.65, "asymmetry": 0.81, "Vzz_axis": "at 87° to its shortest bond (to O)", "isotope": "23Na", "quadrupole_coupling_size_MHz": 1.64, "highest_NQR_line_MHz": 0.903}, "N": {"Vzz_1e21_V_per_m2": 0.132, "asymmetry": 0.8, "isotope": "14N", "quadrupole_coupling_size_MHz": 0.065, "highest_NQR_line_MHz": 0.062}, "H1": {"Vzz_1e21_V_per_m2": 2.81, "asymmetry": 0.01, "isotope": "2H", "quadrupole_coupling_size_MHz": 0.194, "highest_NQR_line_MHz": 0.146}, "H2": {"Vzz_1e21_V_per_m2": 3.68, "asymmetry": 0.11, "isotope": "2H", "quadrupole_coupling_size_MHz": 0.254, "highest_NQR_line_MHz": 0.198}, "H3": {"Vzz_1e21_V_per_m2": 2.74, "asymmetry": 0.01, "isotope": "2H", "quadrupole_coupling_size_MHz": 0.189, "highest_NQR_line_MHz": 0.143}, "H4": {"Vzz_1e21_V_per_m2": 2.73, "asymmetry": 0.02, "isotope": "2H", "quadrupole_coupling_size_MHz": 0.189, "highest_NQR_line_MHz": 0.142}, "H5": {"Vzz_1e21_V_per_m2": 3.39, "asymmetry": 0.13, "isotope": "2H", "quadrupole_coupling_size_MHz": 0.234, "highest_NQR_line_MHz": 0.183}, "H6": {"Vzz_1e21_V_per_m2": 3.55, "asymmetry": 0.12, "isotope": "2H", "quadrupole_coupling_size_MHz": 0.245, "highest_NQR_line_MHz": 0.191}, "H7": {"Vzz_1e21_V_per_m2": 3.44, "asymmetry": 0.13, "isotope": "2H", "quadrupole_coupling_size_MHz": 0.237, "highest_NQR_line_MHz": 0.186}, "H8": {"Vzz_1e21_V_per_m2": 2.85, "asymmetry": 0.02, "isotope": "2H", "quadrupole_coupling_size_MHz": 0.197, "highest_NQR_line_MHz": 0.148}, "S": {"Vzz_1e21_V_per_m2": -1.14, "asymmetry": 0.65, "isotope": "33S", "quadrupole_coupling_size_MHz": 1.91, "highest_NQR_line_MHz": 1.02}, "O1": {"Vzz_1e21_V_per_m2": 13.4, "asymmetry": 0.07, "isotope": "17O", "quadrupole_coupling_size_MHz": 8.3, "highest_NQR_line_MHz": 2.49}, "O2": {"Vzz_1e21_V_per_m2": 13.3, "asymmetry": 0.06, "isotope": "17O", "quadrupole_coupling_size_MHz": 8.24, "highest_NQR_line_MHz": 2.47}, "O3": {"Vzz_1e21_V_per_m2": 13.4, "asymmetry": 0.05, "isotope": "17O", "quadrupole_coupling_size_MHz": 8.29, "highest_NQR_line_MHz": 2.48}, "O4": {"Vzz_1e21_V_per_m2": -13.0, "asymmetry": 0.85, "isotope": "17O", "quadrupole_coupling_size_MHz": 8.05, "highest_NQR_line_MHz": 2.18}, "O5": {"Vzz_1e21_V_per_m2": 13.3, "asymmetry": 0.08, "isotope": "17O", "quadrupole_coupling_size_MHz": 8.23, "highest_NQR_line_MHz": 2.47}, "O6": {"Vzz_1e21_V_per_m2": -13.3, "asymmetry": 0.83, "isotope": "17O", "quadrupole_coupling_size_MHz": 8.25, "highest_NQR_line_MHz": 2.24}}}, "ground_state": {"method": "r²SCAN+rVV10", "program": "dft", "energy_above_hull_meV_per_atom": 1, "magnetic_order": "none"}, "notes_on_the_results": {"notes": ["Where the asymmetry is near 1, Vzz's sign and axis say little."]}, "run_times": {"this_property": ["r²SCAN+rVV10 single point with electric field gradients (68 atoms, 72 k-points): 24 s on 16 vCPUs (AMD EPYC)."]}}